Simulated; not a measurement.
{"formula": "Mn2WAl", "space_group": "P4/mmm", "property": "electric field gradients and quadrupole couplings", "method": {"name": "r²SCAN", "program": "dft", "known_error": "In our tests on 74 crystals, none a known magnet or with a U, 83 quadrupole couplings lay typically 10% from the measured ones, but small ones can be far off, and in four salts with nearly degenerate d orbitals Fe's Mössbauer splittings were mostly 1.6 to 3 times too large."}, "notes": ["The gradients are for atoms at rest. Vzz is the tensor's principal value of largest size. A coupling is the size of eQVzz/h, for the isotope's tabulated quadrupole moment Q (Stone, IAEA, INDC(NDS)-0833, 2021).", "Spin–orbit coupling is left out, which can move the gradients at and beside W. In our tests it moved some heavy elements' by next to nothing, and Bi's in Bi₂Se₃ by over half.", "The gradients are those of the magnetic state, whose order, uneven filling of the orbitals or slight distortion can give a site a gradient or an asymmetry that the structure's symmetry forbids. Where it makes a site's atoms differ, the largest is given. An NQR line leaves out the hyperfine field of that order, which would split it.", "The remaining notes are on the crystal's structure and ground state.", "r²SCAN can give a metal moments that are too large, or that the real one lacks, and can choose the wrong order."], "caution": "Some of these results are doubtful; see the notes after them.", "structure": {"cell": {"a": 4.201, "c": 3.079}, "sites": [["Mn", "2e", 0, 0.5, 0.5], ["W", "1a", 0, 0, 0], ["Al", "1c", 0.5, 0.5, 0]], "relaxed_in": "r²SCAN", "starting_structure": "a calculated one from the Open Quantum Materials Database"}, "values": {"sites": {"Mn": {"Vzz_1e21_V_per_m2": -2.56, "asymmetry": 0.6, "isotope": "55Mn", "quadrupole_coupling_size_MHz": 20.4, "highest_NQR_line_MHz": 5.77}, "W": {"Vzz_1e21_V_per_m2": null}, "Al": {"Vzz_1e21_V_per_m2": 1.23, "asymmetry": 0.0, "Vzz_axis": "along c", "isotope": "27Al", "quadrupole_coupling_size_MHz": 4.37, "highest_NQR_line_MHz": 1.31}}}, "ground_state": {"method": "r²SCAN", "program": "dft", "energy_above_hull_meV_per_atom": 113, "magnetic_order": "antiferromagnetic"}, "notes_on_the_results": {"notes": ["In 10²¹ V/m², Vzz comes out as +0.02 (asymmetry 0.00) at W. That isn't given as a value, since it changes much with the k-points.", "By Löwdin's projections, Al's p orbital along the axis of Vzz holds 0.81 electrons, and the two across it 0.96 each on average. These counts move charge from anions to cations, so they compare only between sites with like neighbours, and to about 0.03 electron. In our tests an imbalance of under 0.2 electron followed the gradient poorly.", "At Mn, a coarser mesh of k-points may change the gradient by up to a quarter, or by 0.04 × 10²¹ V/m² where it is small.", "The remaining notes are on the crystal's structure and ground state.", "Another structure of this formula, one from the Materials Project in space group Fm-3m, lies 19 meV per atom below the crystal."]}, "run_times": {"this_property": ["r²SCAN single point with electric field gradients, 2 runs (8 atoms, spin-polarised): 32 s (1,694 k-points) and 57 s (3,528 k-points) on 16 vCPUs (Intel Xeon).", "r²SCAN single point (8 atoms, 810 k-points, spin-polarised): 85 s on 4 vCPUs (Intel Xeon).", "Together these used 29 vCPU-minutes."]}}